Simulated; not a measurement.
{"formula": "Ba2GaSnAs", "space_group": "P2_1/m", "property": "lattice thermal conductivity", "of": {"temperature_K": 300}, "method": {"name": "the phonons' Boltzmann equation with three-phonon, four-phonon and isotope scattering but none by electrons, and wave-like tunnelling between branches, on forces from r²SCAN+rVV10", "program": "The DFT code, phono3py 4.13 and FourPhonon 1.3, with our own scripts for the force constants", "known_error": "In our test of r²SCAN near 300 K on 44 crystals that are bonded in three dimensions, it lay typically 13% above single crystals' measured values and 50% above polycrystals', and one in ten was off by a factor of 2. None of those was a metal or a magnet, or held hydrogen."}, "notes": ["The crystal is taken as perfectly ordered, and any mixing of its elements on one kind of site, as in a solid solution, would usually lower the conductivity, and greatly if their masses differ widely.", "The conductivity is a mean over directions, for the perfect lattice as it is at 0 K, whether or not that survives to this temperature.", "The force constants were fitted to the forces in 142 randomly displaced supercells, without the long-range forces of Born charges, which need a gap.", "The strongest bonds set the cubic forces' share, which says little of a loosely held atom.", "The carriers' medians are weighted by the heat that each mode carries, and that of the free path needn't be the product of the other two. These medians follow whichever modes still carry the heat, so more scattering can raise them.", "The carriers' speed along a direction is only its part that way, and the figures that name no direction are of the mean.", "Branches are counted from the lowest at each wavevector.", "The phonons' mesh has 945 wavevectors, and a listed mode's share of the heat is that of all its equivalent wavevectors together. The modes nearest Γ also stand for the longer waves that the mesh misses, so their shares, and those of the lowest frequencies, depend on the mesh.", "Tunnelling between branches is in the conductivity, and is left out of the shares of the heat and of the medians.", "An element's sites are numbered in the order in which the structure lists them.", "The heat capacity and the diffusivity too are the vibrations' alone.", "The supercells' electrons are smeared by 0.2 eV, which weakens any anomaly that comes from the Fermi surface.", "Wavevectors q are in the reciprocal axes of the conventional cell.", "The values leave out spin–orbit coupling."], "caution": "The crystal's structure or ground state is in some doubt; see the notes after the results.", "values": {"conductivity_W_per_m_K": 1.7, "conductivity_by_axis_W_per_m_K": {"a": 1.1, "b": 2.9, "c": 1.2}, "principal_conductivities_W_per_m_K": [1.0, 1.2, 2.9], "isotopically_pure_conductivity_W_per_m_K": 1.8, "conductivity_in_100_nm_grains_W_per_m_K": 1.2, "conductivity_by_axis_within_one_100_nm_grain_W_per_m_K": {"a": 0.69, "b": 2.1, "c": 0.85}, "frequency_below_which_heat_is_carried_in_100_nm_grains_cm-1": {"50%": 41, "90%": 82}, "percent_of_heat_by_the_lowest_three_branches_in_100_nm_grains": 57, "lattice_thermal_diffusivity_mm2_per_s": 1.5, "isochoric_heat_capacity_MJ_per_m3_K": 1.14, "heat_carriers": {"median_free_path_nm": 25, "median_speed_km_per_s": 1.6, "median_lifetime_ps": 14, "percent_of_heat_capacity_that_carries_half_the_heat": 1.4}, "heat_carriers_along_the_best_direction": {"median_speed_km_per_s": 1.4, "median_lifetime_ps": 12, "percent_of_heat_capacity_that_carries_half_the_heat": 1.2}, "heat_carriers_along_the_worst_direction": {"median_speed_km_per_s": 1.1, "median_lifetime_ps": 20, "percent_of_heat_capacity_that_carries_half_the_heat": 0.45}, "frequency_below_which_heat_is_carried_cm-1": {"50%": 31, "90%": 74}, "percent_of_heat_by_frequency_cm-1": {"0 to 10": 6, "10 to 20": 22, "20 to 30": 20, "30 to 40": 14, "40 to 50": 10, "50 to 60": 9, "60 to 70": 7, "70 to 80": 5, "80 to 90": 3, "over 90": 4}, "percent_of_heat_by_branch": {"1": 23, "2": 21, "3": 24, "4": 4, "5": 3, "6": 3, "7 to 30": 22}, "modes_that_carry_the_most_heat": [{"branch": 3, "at": "q = (0, 1/15, 0)", "equivalent_wavevectors": 2, "frequency_cm-1": 18, "speed_km_per_s": 3.7, "lifetime_ps": 100, "percent_of_heat": 4.1}, {"branch": 3, "at": "q = (1/9, 1/15, 0)", "equivalent_wavevectors": 4, "frequency_cm-1": 22, "speed_km_per_s": 3.3, "lifetime_ps": 58, "percent_of_heat": 3.0}, {"branch": 1, "at": "q = (1/9, 0, 0)", "equivalent_wavevectors": 2, "frequency_cm-1": 8, "speed_km_per_s": 1.6, "lifetime_ps": 370, "percent_of_heat": 2.4}, {"branch": 1, "at": "q = (0, 1/15, 0)", "equivalent_wavevectors": 2, "frequency_cm-1": 8, "speed_km_per_s": 1.7, "lifetime_ps": 270, "percent_of_heat": 2.1}, {"branch": 2, "at": "q = (0, 1/15, 1/7)", "equivalent_wavevectors": 4, "frequency_cm-1": 14, "speed_km_per_s": 2.0, "lifetime_ps": 110, "percent_of_heat": 2.1}, {"branch": 3, "at": "q = (0, 0, 1/7)", "equivalent_wavevectors": 2, "frequency_cm-1": 15, "speed_km_per_s": 3.1, "lifetime_ps": 69, "percent_of_heat": 1.8}, {"branch": 3, "at": "q = (1/9, 0, −1/7)", "equivalent_wavevectors": 2, "frequency_cm-1": 16, "speed_km_per_s": 2.8, "lifetime_ps": 57, "percent_of_heat": 1.2}, {"branch": 3, "at": "q = (0, 1/15, 1/7)", "equivalent_wavevectors": 4, "frequency_cm-1": 24, "speed_km_per_s": 3.5, "lifetime_ps": 20, "percent_of_heat": 1.2}], "heat_capacity_weighted_anharmonic_linewidth_percent_of_frequency": 1.5, "cubic_forces_at_classical_thermal_displacements_percent_of_harmonic": 22, "four_phonon_percent_of_heat_carrying_phonons_scattering": 9, "tunnelling_percent_of_conductivity": 4}, "structure": {"cell": {"a": 7.931, "b": 4.608, "c": 10.139, "beta": 107.24}, "sites": [["Ba", "2e", 0.1972, 0.25, 0.4019], ["Ba", "2e", 0.238, 0.25, 0.9672], ["Ga", "2e", 0.516, 0.25, 0.7381], ["Sn", "2e", 0.6724, 0.25, 0.3004], ["As", "2e", 0.8292, 0.25, 0.8263]], "relaxed_in": "r²SCAN+rVV10", "starting_structure": "a calculated one from the Alexandria database"}, "ground_state": {"method": "r²SCAN+rVV10", "program": "dft", "energy_above_hull_meV_per_atom": 38, "magnetic_order": "none"}, "notes_on_the_results": {"notes": ["The direction of the lowest principal value lies 18° from a.", "In r²SCAN+rVV10 the crystal has no gap, or one of under 0.1 eV. Heat that electrons carry, which is most of a good metal's, is left out, and so is their scattering of phonons. In our test, InAs, InSb and black phosphorus, whose calculated gaps are under 0.1 eV, came within 13% of their measured conductivities. Cu, TiC and θ-TaN came within 15% of the lattice's part in published calculations that have that scattering, but W was 4 times as high. Al was about 2 to 3.5 times as high as published even without it. TiN, HfN, TaC and NbC, which were checked for their high values, were 4 to 9 times as high as published lattice parts.", "The conductivity would be 11% higher without four-phonon scattering, and 2% lower in the relaxation-time approximation.", "Our own correction for the longest sound waves, which phono3py's mesh samples poorly, gives 11% of the conductivity.", "The grains' walls are taken to scatter every phonon. The conductivity in grains includes 0.08 W/(m K) of tunnelling, which was calculated again with the walls' scattering added to the modes' widths. The values by axis within one grain include tunnelling.", "Tunnelling isn't calculated again for the mean values without four-phonon scattering and with one isotope of each element, but is held at 0.07 W/(m K).", "By the fitted force constants, the lowest optical mode at Γ is 45 cm⁻¹, moving the atoms mostly along c, with 43% of its kinetic energy on Ba (21% on Ba2 and 21% on Ba1), 37% on Sn and 16% on As; and the lowest mode of the waves that double the cell, at q = (0, 0, 1/2), is 21 cm⁻¹, moving the atoms mostly along a, with 41% of its kinetic energy on Ba (34% on Ba2), 25% on Sn, 18% on As and 17% on Ga. Under 40 cm⁻¹ the fit can be off by tens of cm⁻¹, and can hide a weak instability. A mode can be low because its atoms are heavy, so these shares needn't show which atom is held most loosely.", "A separate calculation of its harmonic spectrum, by frozen waves, found no imaginary mode at its own wavevectors.", "The remaining notes are on the crystal's structure and ground state.", "The ground state's bands, in r²SCAN+rVV10, touch or overlap only slightly, and that functional can close a real gap."]}, "run_times": {"this_property": ["Drawing of randomly displaced supercells: 1 s on 4 vCPUs (AMD EPYC).", "r²SCAN+rVV10 single point, 146 runs: from 9 s (30 atoms, 18 k-points) to 96 s (50 atoms, 18 k-points) on 16 vCPUs, summing to 74 min.", "phono3py and FourPhonon, phonon Boltzmann transport with three-phonon scattering and randomly sampled four-phonon processes, after a fit of force constants to given forces (10 atoms, 945 three-phonon q-points): 6.1 min on 16 vCPUs (AMD EPYC).", "Together these used 21 vCPU-hours."]}}